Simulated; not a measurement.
{"formula": "Nb5Ge2Sb", "space_group": "I4/mcm", "property": "electric field gradients and quadrupole couplings", "method": {"name": "r²SCAN", "program": "dft", "known_error": "In our tests on 74 crystals, 83 quadrupole couplings of various elements lay typically 10% from the measured ones, and within 25% four times in five, though small ones can be far off."}, "notes": ["The gradients are for atoms at rest. Vzz is the tensor's principal value of largest size. A coupling is the size of eQVzz/h, for the isotope's tabulated quadrupole moment Q (Stone, IAEA, INDC(NDS)-0833, 2021). A site's number counts its element's sites in the structure's order.", "Spin–orbit coupling is left out, which can move the gradients at and beside Sb. In our tests it moved some heavy elements' by next to nothing, and Bi's in Bi₂Se₃ by over half."], "caution": "Some of these results are doubtful; see the notes after them.", "structure": {"cell": {"a": 6.812, "c": 12.137}, "sites": [["Nb", "4c", 0, 0, 0], ["Nb", "16l", 0.1588, 0.6588, 0.1472], ["Ge", "8h", 0.3628, 0.8628, 0], ["Sb", "4a", 0, 0, 0.25]], "relaxed_in": "r²SCAN", "starting_structure": "a calculated one from the Alexandria database"}, "values": {"sites": {"Nb1": {"Vzz_1e21_V_per_m2": 4.47, "asymmetry": 0.0, "isotope": "93Nb", "quadrupole_coupling_size_MHz": 34.6, "highest_NQR_line_MHz": 5.76}, "Nb2": {"Vzz_1e21_V_per_m2": 4.32, "asymmetry": 0.24, "isotope": "93Nb", "quadrupole_coupling_size_MHz": 33.5, "highest_NQR_line_MHz": 5.55}, "Ge": {"Vzz_1e21_V_per_m2": 6.98, "asymmetry": 0.39, "isotope": "73Ge", "quadrupole_coupling_size_MHz": 33.1, "highest_NQR_line_MHz": 5.44}, "Sb": {"Vzz_1e21_V_per_m2": 8.07, "asymmetry": 0.0, "Vzz_axis": "along c (towards a neighbouring Nb)", "isotope": "121Sb", "quadrupole_coupling_size_MHz": 106, "highest_NQR_line_MHz": 31.8}}}, "ground_state": {"method": "r²SCAN", "program": "dft", "energy_above_hull_meV_per_atom": 28, "magnetic_order": "none"}, "notes_on_the_results": {"notes": ["By Löwdin's projections, Sb's p orbital along the axis of Vzz holds 1.13 electrons, and the two across it 1.18 each on average. These counts move charge from anions to cations, so they compare only between sites with like neighbours, and to about 0.03 electron. In our tests an imbalance of under 0.2 electron followed the gradient poorly.", "At Nb1, Nb2 and Ge, a coarser mesh of k-points may change the gradient by up to a quarter, or by 0.04 × 10²¹ V/m² where it is small."]}, "run_times": {"this_property": ["r²SCAN single point with electric field gradients (16 atoms, 800 k-points): 20 s on 16 vCPUs (Intel Xeon).", "r²SCAN single point with electric field gradients (16 atoms, 300 k-points): 29 s on 4 vCPUs (Intel Xeon).", "r²SCAN single point (16 atoms, 300 k-points): 48 s on 4 vCPUs (Intel Xeon).", "Together these used 10 vCPU-minutes."]}}